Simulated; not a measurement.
{"formula": "CePO4", "space_group": "P2_1/c", "property": "the elastic constants, and the bulk, shear and Young's moduli", "method": {"name": "small strains, starting from the crystal as relaxed in vdW-DF3-opt2", "program": "VASP 6.6.1", "run_in": "vdW-DF3-opt2", "as_run": ["VASP strained the relaxed crystal, in vdW-DF3-opt2."], "in_general": "The cell is strained slightly along each independent direction, its atoms are relaxed, and the elastic constants are read from the stresses, in the ground state's own method and magnetic order. The moduli are Hill's means for a dense polycrystal at 0 K. They say how a perfect crystal gives at first, and nothing of when it yields or breaks. Our DFT code, VASP or ABINIT gives the forces and stresses, and our own scripts fit the constants to them. Outside our DFT code they also relax the atoms, and they correct VASP's stress for its cutoff."}, "notes": ["VASP strained the relaxed crystal, in vdW-DF3-opt2."], "values": {"bulk_modulus_in_GPa": null, "shear_modulus_in_GPa": null, "Young's_modulus_in_GPa": null}, "structure": {"cell": {"a": 6.47, "b": 7.025, "c": 8.213, "beta": 126.42}, "sites": [["Ce", "4e", 0.1811, 0.1588, 0.2829], ["P", "4e", 0.3089, 0.6637, 0.1953], ["O", "4e", 0.1159, 0.6669, 0.6173], ["O", "4e", 0.1932, 0.5058, 0.2505], ["O", "4e", 0.3327, 0.607, 0.0245], ["O", "4e", 0.4132, 0.2141, 0.1263]], "relaxed_in": "vdW-DF3-opt2", "starting_structure": "a measured one from the Crystallography Open Database"}, "notes_on_the_results": {"notes": ["Stiffness: no result. A strained cell's calculation didn't finish."]}, "run_times": {"this_calculation": ["The learned potential PET-OMat, finite-difference Hessian to precondition DFT's relaxation, 5 runs (24 atoms): 13 to 17 s each on 4 vCPUs (AMD EPYC), summing to 73 s.", "VASP, vdW-DF3-opt2 relaxation in a fixed cell for the elastic constants, 4 runs (24 atoms, 448 k-points, spin-polarised, 3 steps): 77 min to 2.2 h each on 32 vCPUs, summing to 6.8 h.", "VASP, vdW-DF3-opt2 relaxation in a fixed cell for the elastic constants, unfinished (24 atoms, 448 k-points, spin-polarised): 5.0 h on 32 vCPUs (AMD EPYC).", "Together these used 377 vCPU-hours."]}}